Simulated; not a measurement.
{"formula": "Hf3ZrNb8", "space_group": "R3m", "property": "Bader charges", "method": {"name": "r²SCAN, with Bader's analysis of the density", "program": "our DFT code", "known_error": "In our tests on over 100 crystals, our DFT code's and VASP's mean charges of an element differed by 0.01 e in the median, and by about 0.3 e at most, in perchlorates, where our DFT code's match a calculation with all the electrons."}, "notes": ["A Bader charge is not an oxidation state: in a salt it's usually smaller, and in an alloy it also counts how the atoms share the space.", "Our own script averages the atoms' charges, and gives any maximum of the density on a bond between two like atoms of a non-metal or metalloid to those atoms.", "Electrons between the atoms, as in an electride, count as an atom's unless the density has a maximum there.", "The values leave out spin–orbit coupling."], "caution": "The crystal's structure or ground state is in some doubt; see the notes after the results.", "structure": {"cell": {"a": 5.526, "c": 27.078}, "sites": [["Hf", "3a", 0, 0, 0], ["Hf", "3a", 0, 0, 0.1247], ["Hf", "3a", 0, 0, 0.4994], ["Zr", "3a", 0, 0, 0.6246], ["Nb", "3a", 0, 0, 0.3124], ["Nb", "3a", 0, 0, 0.812], ["Nb", "9b", 0.1665, 0.8335, 0.3959], ["Nb", "9b", 0.1668, 0.8332, 0.895]], "relaxed_in": "r²SCAN", "starting_structure": "a calculated one from the Alexandria database"}, "values": {"mean_charges_e": {"Hf": 1.06, "Zr": 1.15, "Nb": -0.54}, "mean_basin_volumes_Å3": {"Hf": 17.7, "Zr": 17.0, "Nb": 21.1}}, "ground_state": {"method": "r²SCAN", "program": "our DFT code", "energy_above_hull_meV_per_atom": 59, "magnetic_order": "ferromagnetic", "kind_of_order_is_decided_in_this_method": false}, "notes_on_the_results": {"notes": ["The remaining notes are on the crystal's structure and ground state.", "The magnetic order is undecided, since the lowest states are too close to rank with confidence. DFT often gives a metal weak moments that the real one lacks, so this one's may not be real.", "The moments vanish in a run with spin–orbit coupling, so the magnetic order that is given may exist only without it."]}, "run_times": {"this_property": ["Our DFT code, r²SCAN single point with Bader charges (12 atoms, 392 k-points, spin-polarised): 51 s on 16 vCPUs (AMD EPYC)."]}}